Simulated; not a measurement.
{"formula": "HgZn3Se4", "space_group": "Pmn2_1", "property": "point defect", "of": {"defect": "N on Se's site", "site": ["Se", "4b", 0.2364, 0.6579, 0.3583]}, "method": {"name": "HSE06 supercell at one k-point, with the atoms held where r²SCAN+rVV10 left them after a search in PBEsol, and corrected for its size", "program": "VASP 6.6.1, with our DFT code for the band gap and the permittivities, and pydefect 0.10.1 for the correction", "known_error": "Only two deep acceptors' levels were checked, which were 0.06 and 0.13 eV deeper than measured."}, "notes": ["Only the nearest neighbours are listed, so longer bonds may be left out.", "The remaining notes are on the crystal's structure and ground state.", "Without spin–orbit coupling, a narrow gap in r²SCAN+rVV10 of a compound of Sb, Te, Hg or Tl can be too wide as well as too narrow."], "caution": "Some of these results are doubtful; see the notes after them.", "structure": {"cell": {"a": 8.127, "b": 7.031, "c": 6.69}, "sites": [["Hg", "2a", 0, 0.1651, 0], ["Zn", "2a", 0, 0.8261, 0.4948], ["Zn", "4b", 0.2495, 0.3357, 0.4927], ["Se", "2a", 0, 0.161, 0.3953], ["Se", "2a", 0, 0.8109, 0.86], ["Se", "4b", 0.2364, 0.6579, 0.3583]], "relaxed_in": "r²SCAN+rVV10", "starting_structure": "a calculated one from the Alexandria database"}, "values": {"host_band_gap_eV": 1.69, "stable_charges": [1, -1], "further_charges_may_be_stable": true, "transition_levels": [{"charges": "+1/-1", "above_valence_band_eV": 0.17, "below_conduction_band_eV": 1.53}]}, "ground_state": {"method": "r²SCAN+rVV10", "program": "our DFT code", "energy_above_hull_meV_per_atom": 15, "magnetic_order": "none"}, "notes_on_the_results": {"notes": ["Charges from +1 to −1 were calculated, in a supercell of 48 atoms whose images lie 9.7 Å apart. There, at one mean-value k-point, away from Γ, VASP relaxed twelve defect structures with PBEsol, and then, with r²SCAN+rVV10, the best at each charge that the defect held. A relaxation stops, often at its first step in the second functional, once it is predicted to gain under 4 meV more in the first or 8 meV in the second, and that gain is counted. One that runs out of steps may have up to 50 meV left. The size correction (after Kumagai and Oba) uses a static permittivity of 10.9 to 11.7 by axis. Of three sites it is on the one that is lowest at a charge of −1, by 0.08 and 0.10 eV in PBEsol. Its other charges were started only there, and on another site its levels may differ.", "VASP then ran HSE06 on three of the defect's structures and on the perfect cell, with the atoms held. Those are the states that were stable in r²SCAN or might become so, and the hybrid hasn't tested any other charge. The valence-band top is the perfect cell's highest level, moved by r²SCAN's step from its k-point to the true top, and the gap of 1.7 eV is HSE06's by our DFT code. These values leave out spin–orbit coupling, which narrows the ground state's gap by 0.10 eV.", "As the Fermi level rises through the gap, the defect's charge goes from +1 to −1. (+1/−1) lies 0.17 eV above the valence-band top and 1.53 eV below the conduction-band bottom. It takes more than one electron at once (negative U), and there the charge 0 lies 0.11 eV higher by a hydrogen-like estimate.", "Counting from the valence-band top, the study from r²SCAN+rVV10's energies, in the same gap, has (0/−1) shallow, about 0.062 eV from the valence-band top by a hydrogen-like model.", "At a charge of −1, it has 3 Zn at 1.96 Å and 1 Hg at 2.22 Å, where Se had 3 Zn at 2.44 Å and 1 Hg at 2.65 Å. At a charge of +1, it has 3 Zn at 2.01 Å and 1 Se at 2.01 Å, where Se had 3 Zn at 2.44 Å and 1 Hg at 2.65 Å (of which 1 Hg is now 4.18 Å away), and lies 1.1 Å off the site, and one Se atom has moved 0.9 Å towards the defect's site.", "In HSE06 some of the charge is in a band at a charge of 0, so that state is left out.", "A charge of 0 came out stable in r²SCAN, and here its energy is only an estimate, so the level that skips it may be false."]}, "run_times": {"this_property": ["Our DFT code, r²SCAN single point, 2 runs (16 atoms): 26 s (36 k-points) and 62 s (96 k-points) on 4 vCPUs (Intel Xeon).", "Our DFT code, r²SCAN single point with band energies (16 atoms, 36 k-points, bands at 72 k-points): 19 s on 16 vCPUs (AMD EPYC).", "Our DFT code, r²SCAN single point with band energies, 2 runs (16 atoms): 12 s (36 k-points, bands at 5 k-points) and 51 s (54 k-points, bands at 4 k-points) on 4 vCPUs.", "Our DFT code, HSE06 single point (16 atoms, 54 k-points): 4.9 min on 16 vCPUs (AMD EPYC).", "Our DFT code, r²SCAN DFPT Γ-point phonons, permittivity and Born charges with their ground state (16 atoms, 72 k-points, 150-point k-mesh for the density and further k-points of its own for the field's response): 16 min on 4 vCPUs (Intel Xeon 6975P-C).", "pydefect, finite-size charge corrections, 13 runs: 1 to 2 s each on 4 vCPUs, summing to 25 s.", "Its runs, timed or not, include those on the perfect crystal, and the semilocal search for the defect's structures."]}}